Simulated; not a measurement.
{"formula": "Y5Si3", "space_group": "I4/mcm", "property": "electric field gradients and quadrupole couplings", "method": {"name": "r²SCAN", "program": "dft", "known_error": "In our tests on 74 crystals, none a known magnet or with a U, 83 quadrupole couplings lay typically 10% from the measured ones, but small ones can be far off, and in four salts with nearly degenerate d orbitals Fe's Mössbauer splittings were mostly 1.6 to 3 times too large."}, "notes": ["The gradients are for atoms at rest. Vzz is the tensor's principal value of largest size. A site's number counts its element's sites in the structure's order.", "The gradients are those of the magnetic state, whose order, uneven filling of the orbitals or slight distortion can give a site a gradient or an asymmetry that the structure's symmetry forbids. Where it makes a site's atoms differ, the largest is given."], "caution": "Some of these results are doubtful; see the notes after them.", "structure": {"cell": {"a": 7.552, "c": 13.634}, "sites": [["Y", "4c", 0, 0, 0], ["Y", "16l", 0.1711, 0.6711, 0.1442], ["Si", "4a", 0, 0, 0.25], ["Si", "8h", 0.375, 0.875, 0]], "relaxed_in": "r²SCAN", "starting_structure": "a calculated one from the Alexandria database"}, "values": {"sites": {"Y1": {"Vzz_1e21_V_per_m2": 13.0, "asymmetry": 0.0}, "Y2": {"Vzz_1e21_V_per_m2": 2.29, "asymmetry": 0.63}, "Si1": {"Vzz_1e21_V_per_m2": 0.82, "asymmetry": 0.0, "Vzz_axis": "along c (towards a neighbouring Y)"}, "Si2": {"Vzz_1e21_V_per_m2": 2.98, "asymmetry": 0.49, "Vzz_axis": "at right angles to c (towards a neighbouring Si)"}}}, "ground_state": {"method": "r²SCAN", "program": "dft", "energy_above_hull_meV_per_atom": 62, "magnetic_order": "ferromagnetic"}, "notes_on_the_results": {"notes": ["By Löwdin's projections, Si1's p orbital along the axis of Vzz holds 1.12 electrons, and the two across it 1.14 each on average; Si2's p orbital along the axis of Vzz holds 0.94 electrons, and the two across it 1.14 each on average. These counts move charge from anions to cations, so they compare only between sites with like neighbours, and to about 0.03 electron. In our tests such counts followed large changes of a gradient, but not always those of about 10%.", "At Y1 and Y2, a coarser mesh of k-points may change the gradient by up to a quarter, or by 0.04 × 10²¹ V/m² where it is small.", "The remaining notes are on the crystal's structure and ground state.", "The crystal lies 62 meV per atom above another structure of this formula, one from the Materials Project in space group P6_3/mcm.", "DFT often gives a metal weak moments that the real one lacks, so this one's may not be real."]}, "run_times": {"this_property": ["r²SCAN single point with electric field gradients, 2 runs (16 atoms, spin-polarised): 42 s (245 k-points) and 5.1 min (600 k-points) on 16 vCPUs (AMD EPYC).", "r²SCAN single point (16 atoms, 256 k-points, spin-polarised): 60 s on 16 vCPUs (AMD EPYC).", "Together these used 1.8 vCPU-hours."]}}